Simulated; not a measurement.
{"formula": "Ca2CrMoO6", "space_group": "P2_1/c", "property": "magnetic ordering temperature, exchange couplings and magnons", "method": {"name": "r²SCAN+U (U = 1 eV on Cr and 2.7 eV on Mo) fit to collinear orders' energies, with a classical Monte Carlo", "program": "The DFT code and UppASD 6.0.2", "known_error": "On oxides and fluorides with a U it was mostly too low, and came within a quarter of the measured ordering temperature for 7 of 9 in our first test but only 1 of 11 in a second, where it gave 0.1 to 2 times the measured one, and it was far too high for a ferromagnetic iodide."}, "notes": ["These values belong to the calculated collinear order, which may well not be the real one, and another order would have others.", "The couplings are from the energies of collinear orders, with the relaxed crystal held. 25 runs were made, in cells of up to 40 atoms. The k-meshes have 24 to 36 points. The order's distortion, which is averaged out of the structure, is left out of these runs too. It lowers the calculated order, so the model can understate that order's stability and its ordering temperature.", "The model leaves out anisotropy, which can hold a collinear order against a small gain.", "The Curie–Weiss temperature is much rougher than an ordering temperature, and can have the wrong sign where couplings compete.", "A coupling's neighbours are the number of such pairs that an atom of its first site has, on average.", "With a U the couplings and magnons may still be too strong. Classical spins order too low, which can hide that in the temperature.", "The remaining notes are on the crystal's structure and ground state.", "The gap in r²SCAN+U may be too narrow, but a U on Mo or W can also open a gap in a crystal that is really a metal.", "r²SCAN+U can choose the wrong magnetic order, or give one to a crystal that really has none."], "caution": "Some of these results are doubtful; see the notes after them.", "values": {"neel_temperature_K": null, "mean_field_temperature_K": null, "curie_weiss_temperature_K": -100, "model_keeps_the_order": false, "magnon_bandwidth_meV": null, "mean_spins_with_what_they_induce_μB": {"Cr": 3.0, "Mo": 1.0}, "chief_couplings": [{"pair": "Cr–Mo", "distance_Å": 3.83, "neighbours": 2, "spins": "half opposed", "J_meV": -5.2}, {"pair": "Cr–Mo", "distance_Å": 3.83, "neighbours": 2, "spins": "half opposed", "J_meV": 1.9}, {"pair": "Cr–Mo", "distance_Å": 3.85, "neighbours": 2, "spins": "opposed", "J_meV": -8.3}, {"pair": "Cr–Cr", "distance_Å": 5.35, "neighbours": 2, "spins": "opposed", "J_meV": -2.1}, {"pair": "Cr–Cr", "distance_Å": 5.43, "neighbours": 4, "spins": "half opposed", "J_meV": -1.3}, {"pair": "Cr–Cr", "distance_Å": 5.43, "neighbours": 4, "spins": "half opposed", "J_meV": -1.0}, {"pair": "Cr–Cr", "distance_Å": 5.48, "neighbours": 2, "spins": "opposed", "J_meV": -2.3}, {"pair": "Cr–Cr", "distance_Å": 7.66, "neighbours": 2, "spins": "parallel", "J_meV": 0.8}, {"pair": "Cr–Cr", "distance_Å": 7.71, "neighbours": 2, "spins": "parallel", "J_meV": 1.3}, {"pair": "Mo–Mo", "distance_Å": 5.43, "neighbours": 4, "spins": "half opposed", "J_meV": 0.8}, {"pair": "Mo–Mo", "distance_Å": 5.43, "neighbours": 4, "spins": "half opposed", "J_meV": 0.29}]}, "structure": {"cell": {"a": 5.351, "b": 5.484, "c": 9.395, "beta": 124.87}, "sites": [["Ca", "4e", 0.2421, 0.0469, 0.7502], ["Cr", "2a", 0, 0, 0], ["Mo", "2d", 0.5, 0, 0.5], ["O", "4e", 0.1727, 0.2024, 0.4605], ["O", "4e", 0.2473, 0.7047, 0.4531], ["O", "4e", 0.3311, 0.025, 0.249]], "relaxed_in": "r²SCAN+U (U = 1 eV on Cr and 2.7 eV on Mo)", "starting_structure": "a calculated one from the Alexandria database"}, "ground_state": {"method": "r²SCAN+U", "program": "dft", "energy_above_hull_meV_per_atom": 5, "magnetic_order": "antiferromagnetic"}, "notes_on_the_results": {"notes": ["They are fitted to E = −Σ J e·e over pairs of unit vectors, so a positive J favours parallel spins. There are 16 couplings, out to 7.7 Å, which take in those of longer bonds. Of the couplings, 5 are too small to tell from none, and taken as none. The fit has no separate term for 5 bonds within that reach, the shortest at 6.60 Å, so their couplings are either missing or taken in by others. The fit misses the energies by 0.35 meV per spin, where those energies span 26 meV per spin. So large a misfit could hide weak couplings that matter, so the results are rough.", "All of one atom's couplings add up to: Cr +29.6, Mo +16.5 meV. In such a sum each counts as positive where it favours this order. In the model, parallel spins lie 25 meV per spin above this order, with the structure held.", "Cooled in UppASD, the model ends in a spiral or canted state, 2.6 meV per spin below this order. That gain is 18.7% of the cooled state's energy. In that state the Cr–Mo pairs at 3.83 Å that are opposed in this order have a mean cosine of 0.00, and the Cr–Mo pairs at 3.83 Å that are parallel in this order have a mean cosine of 0.00.", "In a classical Monte Carlo (UppASD) the cooled state orders at 69 K, against 113 K in mean field. Since that state isn't the collinear order that was calculated, neither of its temperatures is given as a value.", "With the same couplings, quantum spins that all had one S would have mean-field and Curie–Weiss temperatures (S + 1)/S times as large as these classical ones. But the model's moments differ in size, and if the real spins do too, no such factor holds.", "The remaining notes are on the crystal's structure and ground state.", "In its magnetic order, a distortion shifts atoms by up to 0.02 Å, which is averaged out in the structure that is given."]}, "run_times": {"this_property": ["r²SCAN+U single point, 23 runs (spin-polarised): from 9 s (20 atoms, 36 k-points) to 45 s (40 atoms, 24 k-points) on 16 vCPUs (AMD EPYC), summing to 9.4 min.", "r²SCAN+U single point, 2 runs (20 atoms, 36 k-points, spin-polarised): 25 to 29 s each on 4 vCPUs (AMD EPYC).", "UppASD, classical Heisenberg Monte Carlo temperature scan with the model's ground state (8 spins and 72 couplings per cell, supercells of some thousands of spins): 31 s on 16 vCPUs (Intel Xeon).", "Together these used 2.7 vCPU-hours."]}}